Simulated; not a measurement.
{"formula": "V2CoIr9", "space_group": "P4/mmm", "property": "relaxed structure and formation energy", "method": {"name": "r²SCAN", "program": "dft", "known_error": "On magnetic metals in our tests, it missed measured formation enthalpies by 0.08 eV per atom and volumes by 2% on average. Its competing phases and elements may have used any of our builds. Put on one zero, their energies agreed within 0.13 meV per atom in nine of ten, but about one magnetic run in fifty ended in another state."}, "notes": ["A learned potential took the relaxation's first steps, and DFT finished it. No distortion of lower symmetry was looked for, except any that an order of spins or orbitals brings, so the crystal may be unstable against one.", "The values with spin–orbit coupling rest on a further run, with no atom moved and the spins started along c. All the others leave it out.", "The hull is built from a list of measured and predicted phases of these elements, in the same method. Most of those were relaxed by a learned potential and then loosely by DFT, which in a few left the potential's cell as it was.", "In our tests the cohesive energies of 22 transition metals missed by 0.4 eV per atom on average, and a compound carries its elements' errors in proportion.", "The states at the Fermi level are averaged over about 0.1 eV.", "A label such as Ir1 counts that element's sites, in the structure's order.", "The formation energy is relative to bcc V, ferromagnetic fcc Co (lower in r²SCAN than its usual form) and fcc Ir.", "Our list of phases has no other structure of this formula, so none was compared.", "r²SCAN puts the magnetic metals Cr, Fe and Co too low in energy beside many of their compounds, so one that has been made can seem unstable, most of all where that element is among its competing phases. In our tests, the formation energies of CoSb, Co₂P, Zr₂Co, HfCo₂, FeGe, FeSi and Cr₃Si lay about 0.1 to 0.2 eV per atom above measured ones, but those of Pt's alloys with Cr or Fe (CrPt₃, FePt, FePt₃ and Fe₃Pt) lay about as far below.", "r²SCAN can give a metal moments that are too large, or that the real one lacks, and can choose the wrong order."], "values": {"formation_energy_eV_per_atom": -0.346, "energy_above_hull_meV_per_atom": 23, "cohesive_energy_eV_per_atom": 6.86, "band_gap_eV": 0.0, "states_at_fermi_level_per_eV_per_atom": 0.62, "unenhanced_sommerfeld_coefficient_mJ_per_K2_per_mol_of_atoms": 1.45, "density_g_per_cm3": 19.03, "volume_Å3_per_atom": 13.75, "magnetic_order": "antiferromagnetic", "kind_of_order_is_decided_in_this_method": true, "net_moment_μB_per_formula_unit": 0.0, "formation_energy_with_spin_orbit_eV_per_atom": -0.344, "band_gap_with_spin_orbit_eV": 0.0, "states_at_fermi_level_with_spin_orbit_per_eV_per_atom": 0.67, "dimensions_of_bonding": 3, "is_polar": false, "nearest_neighbours_Å": {"V–Ir": 2.64, "Ir–Ir": 2.68, "Co–Ir": 2.69}, "neighbours": {"V": "12 Ir (4 at 2.64, 4 at 2.69 and 4 at 2.72 Å) [cuboctahedron]", "Co": "12 Ir (4 at 2.69 and 8 at 2.70 Å) [cuboctahedron]", "Ir1": "4 Co at 2.69 Å and 8 Ir at 2.70 Å [cuboctahedron]", "Ir2": "8 Ir at 2.69 Å and 4 V at 2.72 Å [cuboctahedron]", "Ir3": "8 Ir (4 at 2.68 and 4 at 2.69 Å) and 4 V at 2.69 Å [cuboctahedron]", "Ir4": "2 V at 2.64 Å, 8 Ir (2 at 2.68, 4 at 2.69 and 2 at 2.70 Å) and 2 Co at 2.70 Å [cuboctahedron]"}, "shortest_distances_of_other_pairs_Å": {"V–Co": 3.76, "V–V": 3.8, "Co–Co": 3.8}, "lowest_mixture_of_other_formulas": [{"formula": "VIr3", "space_group": "P6_3/mmc", "share_of_atoms": 0.667, "formation_energy_eV_per_atom": -0.554, "structure_is_from": "the Materials Project"}, {"formula": "Ir", "share_of_atoms": 0.25}, {"formula": "Co", "share_of_atoms": 0.083}], "energy_above_that_mixture_meV_per_atom": 23}, "structure": {"cell": {"a": 3.802, "c": 11.411}, "sites": [["V", "2g", 0, 0, 0.3295], ["Co", "1a", 0, 0, 0], ["Ir", "1c", 0.5, 0.5, 0], ["Ir", "2e", 0, 0.5, 0.5], ["Ir", "2h", 0.5, 0.5, 0.3338], ["Ir", "4i", 0, 0.5, 0.1686]], "relaxed_in": "r²SCAN", "before_relaxation": {"source": "a calculated one from the Alexandria database", "space_group": "P4/mmm", "cell": {"a": 3.828, "c": 11.489}, "sites": [["V", "2g", 0, 0, 0.3295], ["Co", "1a", 0, 0, 0], ["Ir", "1c", 0.5, 0.5, 0], ["Ir", "2e", 0, 0.5, 0.5], ["Ir", "2h", 0.5, 0.5, 0.3335], ["Ir", "4i", 0, 0.5, 0.1675]]}}, "notes_on_the_results": {"notes": ["The VIr₃ in the mixture lies 19 meV per atom below a measured form, which is in space group Pm-3m (COD 1538096)."]}, "run_times": {"relaxation_and_ground_state": ["The learned potential PET-OMat, first guess at the structure, which DFT may not use (12 atoms): 11 s on 4 vCPUs (Intel Xeon).", "r²SCAN single point, 6 runs (12 atoms): from 9 s (243 k-points, light settings) to 28 s (256 k-points, spin-polarised, light settings) on 4 vCPUs (Intel Xeon), summing to 1.9 min.", "r²SCAN single point, 8 runs (spin-polarised): from 9 s (24 atoms, 98 k-points, light settings) to 49 s (24 atoms, 128 k-points, light settings) on 16 vCPUs, summing to 2.9 min.", "r²SCAN relaxation (12 atoms, 256 k-points, spin-polarised, 5 steps): 11 s on 16 vCPUs (AMD EPYC).", "r²SCAN single point with band energies (24 atoms, 324 k-points, bands at 77 k-points, spin-polarised): 3.3 min on 16 vCPUs (Intel Xeon).", "r²SCAN single point with density of states (24 atoms, 98 k-points, 784-point k-mesh for the density of states, spin-polarised): 33 s on 16 vCPUs (AMD EPYC).", "r²SCAN+SOC single point with density of states (24 atoms, 98 k-points, 784-point k-mesh for the density of states): 2.6 min on 16 vCPUs (AMD EPYC).", "Together these used 2.7 vCPU-hours."]}}